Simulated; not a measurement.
{"formula": "Ni3CuAl2", "space_group": "Cmmm", "property": "optical response and colour of a metal", "method": {"name": "r²SCAN", "program": "dft", "known_error": "In our tests on 21 metals, its reflectance near 633 nm missed the measured one by 4 percentage points in the median, but by 19 to 28 in copper, TiN and AuAl₂, and in an earlier test by 38 in VN."}, "notes": ["The spectrum is that of independent particles, without local fields or spin–orbit coupling. The free electrons' damping isn't calculated, but taken as 0.1 eV. The transitions between bands are smeared by 0.1 eV, and their lifetimes, which would smooth peaks and dips, are left out.", "A reflectance is a flat surface's at normal incidence, and the colour is that of its mirror reflection in daylight. They and ε are means over polarisations. The film is free-standing and has that mean ε, and the sunlight is AM1.5G. The sphere is far smaller than the wavelength, and a value for a range is a mean over photon energy.", "The lowest plasmon is taken as the first energy at which ε₁ rises through zero with an ε₂ under 2, or under 5 if that zero is sharp. The strongest peak of energy loss can lie far higher. Over 8 eV ε₁ often grazes zero, so the plasmon can be many eV wide, and another zero could have counted. Its energy hasn't been tested against measurement."], "caution": "The crystal's structure or ground state is in some doubt; see the notes after the results.", "values": {"unscreened_plasma_energy_of_free_electrons_eV": 4.56, "least_unscreened_plasma_energy_over_polarisations_eV": 3.35, "polarisation_of_plasmon_and_onset": "along c", "lowest_plasmon_eV": 19.08, "interband_onset_eV": null, "reflectance_percent": {"450 nm": 44, "550 nm": 56, "633 nm": 61, "650 nm": 63}, "permittivity_at_633_nm": {"ε1": -7.6, "ε2": 16}, "interband_ε2": {"0.5 eV": 63, "0.75 eV": 43, "1 eV": 33, "1.25 eV": 34, "1.5 eV": 28, "2 eV": 16, "3 eV": 10, "5 eV": 11}, "plasmonic_quality_−ε1/ε2_at_633_nm": 0.46, "colour_CIELAB": {"L*": 79, "a*": 1, "b*": 12, "C*": 12}, "sunlight_absorbed_by_an_opaque_piece_percent": 39, "daylight_through_a_10_nm_film_percent": 31, "width_of_hyperbolic_range_eV": 0.0, "absorption_of_a_small_sphere_in_water_um2_per_um3": {"400 to 700 nm": 21, "700 to 1350 nm": 4.6}, "mean_interband_ε2_from_800_to_2500_nm": 39}, "structure": {"cell": {"a": 3.451, "b": 11.284, "c": 3.531}, "sites": [["Ni", "2a", 0, 0, 0], ["Ni", "4j", 0, 0.1664, 0.5], ["Cu", "2c", 0.5, 0, 0.5], ["Al", "4i", 0, 0.3404, 0]], "relaxed_in": "r²SCAN", "starting_structure": "a calculated one from the Alexandria database"}, "ground_state": {"method": "r²SCAN", "program": "dft", "energy_above_hull_meV_per_atom": 62, "magnetic_order": "none"}, "notes_on_the_results": {"notes": ["The free electrons' plasma energy is 4.56 eV (4.5 along a, 3.3 along b and 5.5 along c). The plasmon is given for light polarised along c, where the crystal conducts best. That polarisation's ε₁ first rises through zero at 4.46 eV, but with an ε₂ of 8.5 that is too damped to count as a plasmon. The lowest zero that is sharp, or has little loss, is the plasmon at 19.08 eV.", "Up to 8 eV, the mean ε₂ of the transitions between bands has a local peak of 11 at 5.0 eV. For light polarised along c, the ε₂ of the transitions between bands is already over 1 at 0.3 eV, the lowest energy that is looked at, so no onset is given. A clear window, in which it stays under 1 just above the plasmon, is looked for only where the plasmon lies under 5 eV.", "At 633 nm, depending on the polarisation, it reflects 65% along a, 59% along b and 60% along c, a contrast of 6 points.", "The absorption of a small sphere of it in water has no strong, clear peak between 0.5 and 5 eV, but rises to 45 μm² per μm³ by 5 eV. The sphere's plasmon needs ε₁ near −3.5 and a small ε₂.", "From 2.44 eV to 4.46 eV, ε₁ is negative for one polarisation and positive for another, and that is the widest of several such stretches. But to count as hyperbolic it has to be larger in size than ε₂ in both, and no such range is 0.05 eV wide. Within that stretch it comes nearest at 2.74 eV, where ε is −1.9 + 8.5i along a, 2.0 + 9.1i along b and −2.5 + 12i along c.", "The remaining notes are on the crystal's structure and ground state.", "Another structure of this formula, one from Alexandria in space group P4/mmm, lies 29 meV per atom below the crystal."]}, "run_times": {"this_property": ["r²SCAN single point with independent-particle optics (6 atoms, 900 k-points, 450-point k-mesh for the optics, 81 bands, k·p interpolation between the k-points): 72 s on 4 vCPUs (Intel Xeon)."]}}